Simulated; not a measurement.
{"step": "Ta(NH2)I2* + H* → Ta(NH2)I* + HI*", "face": "ε-TaN(10-11)", "about": "Part of a network of reactions for the thermal atomic layer deposition of TaN on itself. The slab was cut from the crystal at rev-vdW-DF2's lattice (a = 5.210, c = 2.913 Å), and is 9.2 Å thick, with its lowest 58% of atoms held and N outermost. In rev-vdW-DF2 it had the lowest surface energy of 12 endings with the film's own formula, of 4 low-index faces that aren't polar, each in its smallest cell. In rev-vdW-DF2's tests of this slab with Cl, CO and an adatom, a finer k-mesh than the energies' moved an energy of adsorption by up to 0.02 eV (0.7%), a wider cell (where the site was the same) by 0.006 eV (0.3%), and more held layers by 0.03 eV (1.1%), where the percentages are of those energies' mean size. Vibrations are taken on a rigid slab, so by the reduced mass the stretch of a bond to one of its N, other than H's, can be a quarter or more too low. The film is taken to be this form of the crystal, though it may grow in another, or be amorphous.", "method": "Plane-wave PAW DFT in our DFT code. rev-vdW-DF2 made the structures and vibrations, from starts that learned potentials proposed, and r²SCAN+rVV10, optB88-vdW and RPBE are single points on those structures. optB88-vdW is close kin to rev-vdW-DF2, so their agreement shows little, and RPBE has no dispersion, so it binds large fragments too weakly. A star marks what is adsorbed. Each fragment is alone in its cell on a clean face, where a film that grows is crowded and rough. Energies are electronic, with no zero-point energy unless they say so. The slab is Ta48N48, with its lowest 56 atoms held, in a cell of 1.12 nm² by 25 Å, with a dipole correction. Its k-mesh is 2×2 shifted for structures and 3×3 shifted for energies, which are extrapolated from a Gaussian smearing of 0.2 eV. Each energy had a search for lower electronic states. rev-vdW-DF2's also tested for a magnet, and the other methods have spin only where it found one. Wavenumbers are with the slab held still, so by the reduced mass the stretch of a bond to one of its atoms is too low, by up to about half where that atom is much the lighter. Reactants and products are each at their lowest found, and apart, from runs that aren't among those timed here. Atoms count as bonded within 1.22 times the sum of their covalent radii plus 0.1 Å, and hollows of different stacking aren't told apart.", "search": "The learned potential PET-MAD began 36 scans and 80 guesses with the bonds half made, and refined the lowest. DFT tried 1 of the lowest paths, and a lower one may exist. Moves between sites and conformers are taken to be faster than the step. One calculator jumped between all these structures, which is the likely cause of any warning on its trajectory's energy.", "known_errors": ["Against 15 barriers of small molecules on Ru, Rh, Ir and NiAl, derived from measurements (three are those of functionals that match molecular beams, one of them RPBE), the mean absolute error was 0.41 eV (46% of the mean size) in rev-vdW-DF2, 0.50 (55%) in r²SCAN+rVV10, 0.35 (39%) in optB88-vdW and 0.16 (18%) in RPBE. On average rev-vdW-DF2 put the 7 from the gas 0.56 eV (77%) too low, the 5 splittings on the surface 0.29 eV (31%) too low and the 3 recombinations 0.28 eV (22%) too high. In rev-vdW-DF2, 29 differences between them of over 0.2 eV (0.87 on average) were 58% off, and 86% had the right sign. So rev-vdW-DF2 missed our pass mark (0.2 eV and 25%, with differences under 50% off and 85% right in sign). RPBE met it. Trends between faces are barely tested. No measured case had a halogen, a precursor or a large ligand, or was on Mo or a silicide.", "In all 26 whole reactions that were checked against tabulated enthalpies (of metal halides, carbonyls and RuO₄), all four methods put the way from the gaseous precursor to the film too far uphill, by a mean 1.6 to 1.9 eV a molecule (47% to 57% of the mean size). Their spread doesn't show this error, and how it's shared among the steps is unknown.", "A random 162 steps were searched again on PET-MAD alone, about three times as hard and from another seed. In rev-vdW-DF2 its top was over 0.1 eV lower (about 14% of a typical barrier) in 24, and that much higher in 11. Only 10 of the lower ones were converged saddles that lead to the products, and those were at most 0.5 eV lower.", "As a test of the program alone, VASP made r²SCAN+rVV10 single points on the same structures for 1099 steps of smaller fragments without spin. Its barriers differed from our DFT code's by a mean 0.004 eV (0.6% of their mean size), and by at most 0.03."], "outcome": "On the lowest proposed path DFT found no saddle, and its products relaxed straight back to the reactants. The path may rise further, so the barrier is a lower bound for it. The top is no stationary point: DFT relaxed it with its reacting coordinates held where PET-MAD's path was highest, and with springs on any other bond within the adsorbate that was about to part.", "top_above_the_reactants_eV": {"r²SCAN+rVV10": 3.03, "optB88-vdW": 2.99, "RPBE": 3.01}, "reaction_energy_eV": {"rev-vdW-DF2": 1.98, "r²SCAN+rVV10": 2.11, "optB88-vdW": 2.07, "RPBE": 1.87, "range": "0.24 eV, 12% of their mean size (0.13 eV without RPBE)", "signs": "agree"}, "rates": {"about": "By transition-state theory, at kT/h over the highest in free energy of the top and the two sides, with no tunnelling, diffusion or count of equivalent paths. Where two fragments meet, a constant is per site, and is to be multiplied by both coverages. The adsorbate's atoms vibrate harmonically on a rigid slab, with imaginary modes and those under 50 cm⁻¹ raised to that, which understates the entropy of what is loosely bound.", "°C": [200, 300, 400], "forward": {"rev-vdW-DF2_zero_point_change_to_the_top_eV": -0.1, "rev-vdW-DF2_prefactor_over_the_top_at_300_°C_per_s": "6.0e+12", "log10_rate_constant_per_s": {"rev-vdW-DF2": [-17.3, -12.0, -8.2], "r²SCAN+rVV10": [-18.5, -13.0, -9.1], "optB88-vdW": [-18.1, -12.6, -8.8], "RPBE": [-18.3, -12.8, -8.9], "range": [1.2, 1.0, 0.9], "range_without_RPBE": [1.2, 1.0, 0.9]}}, "backward": {"rev-vdW-DF2_zero_point_change_to_the_top_eV": -0.04, "rev-vdW-DF2_prefactor_over_the_top_at_300_°C_per_s": "2.8e+12", "log10_rate_constant_per_s": {"rev-vdW-DF2": [2.9, 4.6, 5.8], "r²SCAN+rVV10": [3.0, 4.7, 5.9], "optB88-vdW": [3.1, 4.8, 5.9], "RPBE": [0.7, 2.8, 4.3], "range": [2.4, 2.0, 1.6], "range_without_RPBE": [0.2, 0.2, 0.1]}}}, "in_rev-vdW-DF2": {"apart": {"Ta(NH2)I2*": "Ta to 1 N and 4 Ta; I to 1 Ta; N to 1 Ta", "H*": "H to 2 Ta", "Ta(NH2)I*": "Ta to 2 N and 4 Ta; N to 1 Ta", "HI*": "I to 2 Ta"}, "along_the_path": {"before": {"eV_against_the_top_on_the_structures_mesh": -1.8, "parting_Ta1–I2_Å": 3.61, "forming_I2–H7_Å": 3.84, "bonded": "Ta to 2 N and 4 Ta; I to 1 Ta (×2); N to 1 Ta; H to 3 Ta"}, "top": {"eV_against_the_top_on_the_structures_mesh": 0.0, "parting_Ta1–I2_Å": 5.18, "forming_I2–H7_Å": 1.74, "bonded": "Ta to 2 N and 4 Ta; I to 1 Ta (×2); N to 1 Ta; H to 1 Ta"}}, "at_the_top": {"bonds_to_the_slab_Å": {"Ta1–N(s)": [2.1, 2.36], "Ta1–Ta(s)": [2.55, 2.83, 3.07, 3.42], "I2–Ta(s)": [2.9], "I3–Ta(s)": [2.9], "N4–Ta(s)": [2.26], "H7–Ta(s)": [2.2]}, "own_bonds_Å": {"Ta1–I3": 2.92, "Ta1–N4": 2.24, "N4–H5": 1.03, "N4–H6": 1.03, "I2–H7": 1.74}, "bader_charge_e": -0.29, "bader_charges_e": {"Ta1": 1.24, "I2": -0.19, "I3": -0.53, "N4": -1.3, "H5": 0.36, "H6": 0.36, "H7": -0.23}, "work_function_eV": {"clean": 4.28, "with_it": 4.06}, "d_band_centre_of_the_bonded_atoms_when_clean_eV": 0.88, "largest_move_of_a_slab_atom_Å": 0.23, "wavenumbers_cm-1": "74i 32i 34 56 83 100 104 131 147 180 320 333 410 421 504 712 795 1212 1489 3328 3405", "structure_Å": "Ta1 0.00 0.00 0.92; I2 2.10 4.55 2.21; I3 -2.56 0.38 2.27; N4 1.79 -1.18 1.57; H5 1.52 -2.12 1.90; H6 2.37 -0.78 2.32; H7 2.26 5.58 0.81; Ta(s) -1.19 -1.35 -1.27; Ta(s) 0.80 1.35 -1.09; N(s) 0.81 -0.71 -0.89; Ta(s) -2.43 1.22 -0.50; Ta(s) 2.89 -1.29 -0.40; N(s) -0.69 2.09 0.06; Ta(s) 2.94 3.94 -0.50"}}, "run_times": ["a search for a fragment's poses with the learned potential PET-MAD (102 atoms): 598 s on 16 vCPUs (AMD EPYC).", "a search for a step's saddles with the learned potential PET-MAD (103 atoms): 1,785 s on 16 vCPUs (Intel Xeon).", "rev-vdW-DF2 search for a saddle and its ends in our DFT code, with the learned potential PET-MAD choosing the steps (103 atoms): 1,473 s on 16 vCPUs (Intel Xeon).", "rev-vdW-DF2 relaxation of a slab in our DFT code (96 atoms): 72 s on 16 vCPUs (AMD EPYC).", "rev-vdW-DF2 single point on a slab in our DFT code, with a search for lower electronic states, 3 runs (96 to 103 atoms): 51 to 1,028 s each on 16 vCPUs (AMD EPYC, Intel Xeon).", "r²SCAN+rVV10 single point on a slab in our DFT code, with a search for lower electronic states, 2 runs (96 to 103 atoms): 245 to 514 s each on 16 vCPUs (AMD EPYC, Intel Xeon).", "optB88-vdW single point on a slab in our DFT code, with a search for lower electronic states, 2 runs (96 to 103 atoms): 78 to 133 s each on 16 vCPUs (AMD EPYC).", "RPBE single point on a slab in our DFT code, with a search for lower electronic states, 2 runs (96 to 103 atoms): 153 to 175 s each on 16 vCPUs (Intel Xeon).", "rev-vdW-DF2 force constants of an adsorbate by finite differences in our DFT code, 2 runs (103 atoms): 535 to 1,823 s each on 16 vCPUs (AMD EPYC, Intel Xeon)."]}